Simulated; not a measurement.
{"formula": "LiAm(CO3)2", "space_group": "C2/c", "property": "effective masses", "method": {"name": "r²SCAN without spin–orbit coupling or phonons, as the bare bands' conductivity masses, averaged over each edge's carriers at 300 K", "program": "The DFT code and BoltzTraP2 26.3.1"}, "notes": ["A carrier's mass is the harmonic mean over directions.", "The distance to the next band is the least at one k-point, among the states within 0.1 eV of the edge.", "A density-of-states mass is that of one band with both spins which would hold as many carriers.", "The moments are held in their order, which a real crystal may have lost at 300 K. Another order, even of nearly the same energy, can halve or double a heavy mass.", "In reality an actinide's 5f bands are much changed by spin–orbit coupling and by correlation, which are left out, so the figures for any edge that is made of them are only a rough guide.", "The remaining notes are on the crystal's structure and ground state.", "Nearly all the compounds of Am from which the hull is built are copies of like elements' compounds, so a missing competing phase is likelier than usual.", "A partly filled 5f shell has several states in r²SCAN, and a calculation can end in one that is up to 0.1 eV per atom above the lowest, with another gap and another ranking of the magnetic orders. In our tests against measurement, r²SCAN bound trivalent americium too weakly, by about 0.8 eV for each Am atom, and tetravalent by 0.4. So it can make americium divalent where it really isn't.", "The ground state's moments on americium are the spins alone, without the orbital moments that spin–orbit coupling brings. In trivalent americium, the usual kind, the orbital moment cancels the spin, so americium may really have no moment.", "r²SCAN puts the filled 5f levels of americium too high and the empty ones too low, so the real gap may be much wider than r²SCAN's, as it was by 1.5 to 2 eV in our tests of three dioxides.", "With spin–orbit coupling a gap in r²SCAN is usually too narrow, so it needn't be nearer the real one than the gap without.", "r²SCAN can choose the wrong magnetic order, or give one to a crystal that really has none."], "caution": "Some of these results are doubtful; see the notes after them.", "structure": {"cell": {"a": 9.946, "b": 7.786, "c": 6.779, "beta": 124.16}, "sites": [["Li", "4e", 0, 0.2502, 0.25], ["Am", "4e", 0, 0.8136, 0.25], ["C", "8f", 0.2308, 0.4474, 0.6299], ["O", "8f", 0.1202, 0.3354, 0.5591], ["O", "8f", 0.1199, 0.0822, 0.1931], ["O", "8f", 0.2048, 0.4065, 0.0282]], "relaxed_in": "r²SCAN", "starting_structure": "a guess, made by putting other elements into another crystal's structure, with its cell estimated from like compounds, by learned potentials and a fit to DFT's volumes"}, "values": {"electron_mass_mₑ": 19, "electron_masses_by_direction_mₑ": {"at 5° from c": 9.5, "at 5° from the normal to the bc plane": 36, "along b": 36}, "electron_density_of_states_mass_mₑ": 8.5, "effective_density_of_conduction_states_at_300_K_per_cm3": 6.2e+20, "conduction_bottom_at": "Γ", "distance_to_the_next_conduction_band_of_its_spin_eV": 0.0, "distance_to_the_conduction_bottom_of_the_other_spin_eV": 2.6, "hole_mass_mₑ": 14, "hole_masses_by_direction_mₑ": {"at 12° from a": 9.2, "along b": 14, "at 12° from the normal to the ab plane": 39}, "hole_density_of_states_mass_mₑ": 9.1, "effective_density_of_valence_states_at_300_K_per_cm3": 6.8e+20, "valence_top_at": "Γ", "distance_to_the_next_valence_band_of_its_spin_eV": 0.0, "distance_to_the_valence_top_of_the_other_spin_eV": 1.64}, "ground_state": {"method": "r²SCAN", "program": "dft", "energy_above_hull_meV_per_atom": 0, "magnetic_order": "ferromagnetic", "kind_of_order_is_decided_in_this_method": false}, "notes_on_the_results": {"notes": ["The gap of these bands, 0.64 eV, is well under HSE06's, 3.38, so their edges may be other states than the real ones, or have other shapes.", "The remaining notes are on the crystal's structure and ground state.", "The magnetic order is undecided, since the lowest states are too close to rank with confidence.", "The gap depends on the order: in r²SCAN and on the same k-points, another state, with opposed spins and no net moment, has a gap that is 0.09 eV wider."], "on_the_method": {"known_error": "We have no test on magnets or on bands as narrow as its electrons' and holes', whose masses depend strongly on the functional, and whose real carriers often hop as small polarons."}}, "run_times": {"this_property": ["r²SCAN single point with band energies, 6 runs (20 atoms, 180 k-points, spin-polarised): from 20 s (bands at 8 k-points) to 2.0 min (bands at 320 k-points) on 16 vCPUs, summing to 6.2 min.", "BoltzTraP2, band interpolation and Boltzmann transport (20 atoms, 9 bands, 241 irreducible k-points): 7 s on 4 vCPUs (AMD EPYC).", "Together these used 1.7 vCPU-hours."]}}